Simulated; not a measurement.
{"formula": "Ra2MnNpO6", "space_group": "Fm-3m", "property": "electric field gradients and quadrupole couplings", "method": {"name": "r²SCAN+U (U = 1.7 eV on Mn and 1 eV on Np)", "program": "dft", "known_error": "In our tests on 74 crystals, none a known magnet or with a U, 83 quadrupole couplings lay typically 10% from the measured ones, but small ones can be far off, and in four salts with nearly degenerate d orbitals Fe's Mössbauer splittings were mostly 1.6 to 3 times too large."}, "notes": ["The gradients are for atoms at rest. Vzz is the tensor's principal value of largest size. A coupling is the size of eQVzz/h, for the isotope's tabulated quadrupole moment Q (Stone, IAEA, INDC(NDS)-0833, 2021).", "Spin–orbit coupling is left out, which can move the gradients at and beside Np. In our tests it moved some heavy elements' by next to nothing, and Bi's in Bi₂Se₃ by over half.", "The gradients are those of the magnetic state, whose order, uneven filling of the orbitals or slight distortion can give a site a gradient or an asymmetry that the structure's symmetry forbids. Where it makes a site's atoms differ, the largest is given. An NQR line leaves out the hyperfine field of that order, which would split it.", "The remaining notes are on the crystal's structure and ground state.", "Nearly all the compounds of Ra from which the hull is built are copies of like elements' compounds, so a missing competing phase is likelier than usual.", "The ground state's moments on neptunium are the spins alone, without the orbital moments that spin–orbit coupling brings. The real moments on neptunium, and their order, may be quite different, or they may vanish.", "In our tests on oxides, the gap in r²SCAN with a U missed measured ones by 0.5 eV on average, and was about as often too wide as too narrow.", "r²SCAN+U can choose the wrong magnetic order, or give one to a crystal that really has none."], "caution": "The crystal's structure or ground state is in some doubt; see the notes after the results.", "values": {"sites": {"Ra": {"Vzz_1e21_V_per_m2": 0.0}, "Mn": {"Vzz_1e21_V_per_m2": 0.0}, "Np": {"Vzz_1e21_V_per_m2": 0.0}, "O": {"Vzz_1e21_V_per_m2": 3.74, "asymmetry": 0.0, "Vzz_axis": "along ⟨100⟩ (along its bonds to Mn and Np)", "isotope": "17O", "quadrupole_coupling_size_MHz": 2.32, "highest_NQR_line_MHz": 0.695}}}, "structure": {"cell": {"a": 8.529}, "sites": [["Ra", "8c", 0.25, 0.25, 0.25], ["Mn", "4a", 0, 0, 0], ["Np", "4b", 0.5, 0.5, 0.5], ["O", "24e", 0.2552, 0, 0]], "relaxed_in": "r²SCAN+U (U = 1.7 eV on Mn and 1 eV on Np)", "starting_structure": "a guess, made by putting other elements into another crystal's structure, with its cell estimated from like compounds, by learned potentials and a fit to DFT's volumes"}, "ground_state": {"method": "r²SCAN+U", "program": "dft", "energy_above_hull_meV_per_atom": 0, "magnetic_order": "ferromagnetic"}, "notes_on_the_results": {"notes": ["Among the atoms of O, Vzz lies along 3 different directions.", "By Löwdin's projections, O's p orbital along the axis of Vzz holds 1.55 electrons, and the two across it 1.66 each on average. These counts move charge from anions to cations, so they compare only between sites with like neighbours, and to about 0.03 electron. In our tests an imbalance of under 0.2 electron followed the gradient poorly.", "The remaining notes are on the crystal's structure and ground state.", "The electrons with a U may settle in several states, and this is the lowest that a search found in this cell."]}, "run_times": {"this_property": ["r²SCAN+U single point with electric field gradients (10 atoms, 6×6×6 k-mesh, spin-polarised): 28 s on 4 vCPUs (Intel Xeon).", "r²SCAN+U single point (10 atoms, 6×6×6 k-mesh, spin-polarised): 35 s on 4 vCPUs (Intel Xeon).", "Together these used 4.2 vCPU-minutes."]}}